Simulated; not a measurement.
{"formula": "Li2NpZr2S6", "space_group": "C2/m", "property": "relaxed structure and formation energy", "method": {"name": "r²SCAN", "program": "dft", "known_error": "On compounds of Pa to Cm in our tests, with or without rVV10, it missed over 50 measured formation enthalpies by 0.07 to 0.08 eV per atom and 147 volumes by 2.2% on average."}, "notes": ["A learned potential took the relaxation's first steps, and DFT finished it. No distortion of lower symmetry was looked for, except any that an order of spins or orbitals brings, so the crystal may be unstable against one.", "The values with spin–orbit coupling rest on a further run, with no atom moved and the spins started along c. All the others leave it out. With Pa to Cm we haven't tested the coupling's effect on the formation energy against measurement, and it can differ much between functionals and between programs.", "The hull is built from a list of measured and predicted phases of these elements, in the same method. Most of those were relaxed by a learned potential and then loosely by DFT, which in a few left the potential's cell as it was.", "In our tests the cohesive energies of 22 transition metals missed by 0.4 eV per atom on average, and a compound carries its elements' errors in proportion.", "In our tests the cohesive energies of Th to Cm missed by up to 1 eV per atom.", "The states at the Fermi level are averaged over about 0.1 eV.", "A label such as S1 counts that element's sites, in the structure's order.", "The formation energy is relative to bcc Li, α-Np, ω-Zr (lower in r²SCAN than its usual form) and orthorhombic S₈.", "Our list of phases has no other structure of this formula, so none was compared.", "A partly filled 5f shell has several states in r²SCAN, and a calculation can end in one that is up to 0.1 eV per atom above the lowest, with another gap and another ranking of the magnetic orders. In our tests, r²SCAN's volumes for metals with moments on uranium, plutonium or americium ran from 6% too small to 15% too large.", "The moments on neptunium are the spins alone, without the orbital moment, which opposes the spin and is usually as large or larger. The real moments on neptunium, and their order, may be quite different, and in many such metals they vanish.", "Neptunium has no stable isotope, so this crystal is radioactive.", "r²SCAN can give a metal moments that are too large, or that the real one lacks, and can choose the wrong order."], "values": {"formation_energy_eV_per_atom": -1.813, "energy_above_hull_meV_per_atom": 58, "cohesive_energy_eV_per_atom": 5.14, "band_gap_eV": 0.0, "states_at_fermi_level_per_eV_per_atom": 0.34, "unenhanced_sommerfeld_coefficient_mJ_per_K2_per_mol_of_atoms": 0.79, "density_g_per_cm3": 4.55, "volume_Å3_per_atom": 20.78, "magnetic_order": "antiferromagnetic", "kind_of_order_is_decided_in_this_method": true, "net_moment_μB_per_formula_unit": 0.0, "formation_energy_with_spin_orbit_eV_per_atom": -1.8, "band_gap_with_spin_orbit_eV": 0.0, "states_at_fermi_level_with_spin_orbit_per_eV_per_atom": 0.34, "dimensions_of_bonding": 3, "is_polar": false, "nearest_neighbours_Å": {"Li–S": 2.58, "Zr–S": 2.59, "Np–S": 2.75}, "neighbours": {"Li": "6 S (2 at 2.58, 2 at 2.73 and 2 at 2.74 Å) [LiS₆ octahedron, angles 87 to 94°]", "Np": "6 S (2 at 2.75 and 4 at 2.76 Å) [NpS₆ octahedron, angles 85 to 95°]", "Zr": "6 S (2 at 2.59 and 4 at 2.61 Å) [ZrS₆ octahedron, angles 86 to 94°]", "S1": "2 Zr at 2.61 Å, 2 Li at 2.74 Å and 1 Np at 2.75 Å", "S2": "2 Li at 2.58 and 2.73 Å, 2 Zr at 2.59 and 2.61 Å and 1 Np at 2.76 Å"}, "shortest_distances_of_other_pairs_Å": {"Li–Li": 3.75, "Zr–Zr": 3.75, "Np–Zr": 3.76, "Li–Zr": 3.76, "Li–Np": 3.79}, "lowest_mixture_of_other_formulas": [{"formula": "LiZrS2", "space_group": "P6_3/mmc", "share_of_atoms": 0.364, "formation_energy_eV_per_atom": -1.772, "structure_is_from": "Alexandria"}, {"formula": "Np2ZrS5", "space_group": "Pnma", "share_of_atoms": 0.364, "formation_energy_eV_per_atom": -2.075, "structure_is_from": "Alexandria"}, {"formula": "Li2ZrS3", "space_group": "C2/m", "share_of_atoms": 0.273, "formation_energy_eV_per_atom": -1.732, "structure_is_by_analogy": true}], "energy_above_that_mixture_meV_per_atom": 58}, "structure": {"cell": {"a": 6.507, "b": 11.396, "c": 6.544, "beta": 109.6}, "sites": [["Li", "4g", 0, 0.168, 0], ["Np", "2c", 0, 0, 0.5], ["Zr", "4h", 0, 0.3354, 0.5], ["S", "4i", 0.2675, 0, 0.2526], ["S", "8j", 0.2456, 0.322, 0.2567]], "relaxed_in": "r²SCAN", "before_relaxation": {"source": "a calculated one from the Alexandria database", "space_group": "C2/m", "cell": {"a": 6.479, "b": 11.305, "c": 6.575, "beta": 109.33}, "sites": [["Li", "4g", 0, 0.1678, 0], ["Np", "2c", 0, 0, 0.5], ["Zr", "4h", 0, 0.3349, 0.5], ["S", "4i", 0.2614, 0, 0.2532], ["S", "8j", 0.248, 0.3254, 0.2556]]}}, "notes_on_the_results": {"notes": ["Through its 6 S, Li shares edges with 3 Li, 2 Np and 4 Zr, and corners with 2 Np and 4 Zr. Through its 6 S, Np shares edges with 4 Li and 6 Zr, and corners with 4 Li. Through its 6 S, Zr shares edges with 4 Li, 3 Np and 3 Zr, and corners with 4 Li.", "Its Fermi level lies about 0.5 eV above a gap of about 0.4 eV, with 2 electrons between them for every 22 atoms. DFT can miss strong correlation in the 5f bands of neptunium, so the real states at the Fermi level may be quite different."]}, "run_times": {"relaxation_and_ground_state": ["The learned potential PET-OMat, first guess at the structure, which DFT may not use (11 atoms): 11 s on 4 vCPUs (AMD EPYC).", "r²SCAN single point (11 atoms, 36 k-points, spin-polarised): 42 s on 4 vCPUs (Intel Xeon).", "r²SCAN single point, 11 runs (spin-polarised): from 15 s (11 atoms, 180 k-points, light settings) to 1.9 min (11 atoms, 8×8×8 k-mesh) on 16 vCPUs, summing to 11 min.", "r²SCAN relaxation (11 atoms, 192 k-points, spin-polarised, 6 steps): 2.4 min on 16 vCPUs (Intel Xeon).", "r²SCAN single point with band energies (22 atoms, 256 k-points, bands at 162 k-points, spin-polarised): 3.1 min on 16 vCPUs (Intel Xeon).", "r²SCAN single point with density of states (22 atoms, 54 k-points, 432-point k-mesh for the density of states, spin-polarised): 90 s on 16 vCPUs (Intel Xeon).", "r²SCAN+SOC single point with density of states (22 atoms, 54 k-points, 432-point k-mesh for the density of states): 17 min on 16 vCPUs (Intel Xeon).", "Together these used 9.2 vCPU-hours."]}}